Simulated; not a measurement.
{"formula": "CuAuAl2Te4", "space_group": "Pmn2_1", "property": "Bader charges", "method": {"name": "r²SCAN+rVV10, with Bader's analysis of the density", "program": "our DFT code", "known_error": "In our tests on over 100 crystals, our DFT code's and VASP's mean charges of an element differed by 0.01 e in the median, and by about 0.3 e at most, in perchlorates, where our DFT code's match a calculation with all the electrons."}, "notes": ["Sites are numbered by element in the order of the structure's list, and are given only where an element's atoms differ by 0.05 e or more.", "A Bader charge is not an oxidation state: in a salt it's usually smaller, and in an alloy it also counts how the atoms share the space.", "Our own script averages the atoms' charges, and gives any maximum of the density on a bond between two like atoms of a non-metal or metalloid to those atoms.", "The values leave out spin–orbit coupling.", "The remaining notes are on the crystal's structure and ground state.", "r²SCAN+rVV10 puts Cu's and Ag's filled d levels too high, so such a compound's gap is typically 0.6 to 1.1 eV too narrow, and can close.", "With spin–orbit coupling a gap in r²SCAN+rVV10 is usually too narrow, so it needn't be nearer the real one than the gap without."], "values": {"mean_charges_e": {"Cu": 0.22, "Au": -0.25, "Al": 1.97, "Te": -0.98}, "charges_of_unlike_sites_e": {"Te1": -0.99, "Te2": -0.93, "Te3": -0.99}, "mean_basin_volumes_Å3": {"Cu": 16.8, "Au": 28.6, "Al": 8.7, "Te": 40.7}}, "structure": {"cell": {"a": 8.511, "b": 7.453, "c": 7.118}, "sites": [["Cu", "2a", 0, 0.1782, 0], ["Au", "2a", 0, 0.8231, 0.4884], ["Al", "4b", 0.2493, 0.3393, 0.5106], ["Te", "2a", 0, 0.1682, 0.6412], ["Te", "2a", 0, 0.8488, 0.1133], ["Te", "4b", 0.24, 0.3331, 0.14]], "relaxed_in": "r²SCAN+rVV10", "starting_structure": "a calculated one from the Alexandria database"}, "ground_state": {"method": "r²SCAN+rVV10", "program": "our DFT code", "energy_above_hull_meV_per_atom": 35, "magnetic_order": "none"}, "run_times": {"this_property": ["Our DFT code, r²SCAN+rVV10 single point with Bader charges (16 atoms, 96 k-points): 22 s on 16 vCPUs (AMD EPYC)."]}}